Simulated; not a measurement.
{"property": "migration barrier of a dopant or an impurity", "host": "AlAs", "host_structure": "zinc-blende", "guest": "Ag", "defect": "interstitial Ag", "charge": 1, "unpaired_electrons": 0, "choice_of_charge": "A rough first look in r²SCAN tried the charges +2, +1 and 0, and set aside +2, for which it had no lowest form that held its carriers. This one was taken as the lowest of the rest over part of the gap. It needn't be the stable one at a given Fermi level.", "definition": "The highest point of the lowest path that was found on which the guest can travel without end in at least one direction, counted from the defect's lowest form (a form is a relaxed local minimum), at a fixed charge and spin. As for diffusion in equilibrium, the path needn't pass through that form, though a guest that starts there has to get out of it first. The guest may take a host atom's site while that atom stays beside it (within 3.3 Å for the lowest form, unless the path has a lower one, and about 4.7 Å on the way, or 0.3 Å more in the larger cell). It leaves out the energy to form the defect, and any trapping at others.", "method": "Plane-wave PAW DFT in our DFT code, on the host's r²SCAN lattice, with the supercell fixed and all atoms free. Forms were relaxed from many starts and joined by climbing-image elastic bands, in r²SCAN at 420 eV, in 64 sites with 2×2×2 k-points. The search then went on from its low forms and hops in 216 sites with one mean-value k-point. In all it took 46 relaxations and 10 bands in r²SCAN. r²SCAN's barrier is from single points on the deciding structures, at 520 eV with 2×2×2 k-points. HSE06's adds to each of those the change from r²SCAN to HSE06 in the 64-site cell, where both relaxed the forms and the bands. HSE06 had no search of its own. The barrier has no spin polarisation. Single points at 420 eV, with the searches' k-points, then tested the lowest form and the highest saddle against r²SCAN's triplet and, if that lay under 2.5 eV above, against a start with opposite spins. Warnings about magnetism can come from those. A charged cell has a uniform background, and no correction, which would nearly cancel in a barrier. There is no zero-point, thermal, spin–orbit or added dispersion term.", "known_errors": "Against measured barriers of interstitials, r²SCAN missed 13 in covalent semiconductors, mostly silicon, by 0.11 eV on average (at worst 0.75 too low); 5 of H, Li and He in TiO₂, SnO₂ and In₂O₃ by 0.42 eV on average (at worst 1.15 too low); and 10 loosely measured ones, most in nitrides, by 0.43 eV on average (at worst 1.15 too low). HSE06 did about as well. None was of a halogen or in HfO₂, ZrO₂ or Al₂O₃, and a measured barrier can include trapping or be along a harder direction. The search can miss a lower form or path. A second one, with other random starts and twice the effort, moved 3 of 97 barriers by over 0.1 eV. VASP, on the same structures, came within 0.02 eV of 18 r²SCAN barriers of closed-shell defects in hosts with a gap, on average, and 0.11 at worst.", "migration_barrier_eV": {"r2SCAN": 0.3, "HSE06": 0.34}, "r2SCAN_barrier_is_for_travel": "in all three dimensions", "directions": {"about": "These are r²SCAN's as relaxed, and those by extent count from form A. Directions and planes are in the conventional cell, and stand for their equivalents, which together may span more dimensions than one path does. All but the lowest had a lighter search, and so are upper bounds.", "r2SCAN_barriers_by_extent_of_travel_eV": {"in all three dimensions": 0.29}}, "path": {"about": "Structures and energies here are r²SCAN's as relaxed, before the final single points, and energies count from form A. A letter stands for all of a form's copies by symmetry, and a hop may be taken either way. Up to five of the lowest forms are listed, with those on the path. Other atoms than those named may lie well off their sites.", "forms": {"A": {"r2SCAN_energy_eV": 0.0, "is": "Ag between the sites. Nearest to the guest are 4 Al at 2.61 Å and 6 As at 2.87 to 2.88 Å."}, "B": {"r2SCAN_energy_eV": 0.03, "is": "Ag between the sites. Nearest to the guest are 4 As at 2.59 Å and 6 Al at 2.90 to 2.91 Å."}}, "hops": [{"hop": 1, "between": ["B", "A"], "largest_moves": "Ag by 2.5 Å", "r2SCAN_energies_along_it_eV": [0.03, 0.18, 0.29, 0.23, 0.08, 0.0], "is_the_highest": true}], "a_sequence_of_hops_that_repeats": [1, 1], "at_the_highest_saddle": "Nearest to the guest are 3 As at 2.52 Å and 3 Al at 2.56 Å."}, "r2SCAN_as_relaxed_by_sites_in_the_supercell_eV": {"64": 0.3, "216": 0.29, "64, for the larger cell's form and saddle": 0.3}, "structures": {"about": "The cells are the host's r²SCAN ones. The atoms are those within 4.5 Å of the guest, in Å from it, as r²SCAN relaxed them. The saddle needn't lie beside the lowest form.", "space_group": "F-43m (216)", "conventional_cell_ang": [[5.678, 0.0, 0.0], [0.0, 5.678, 0.0], [0.0, 0.0, 5.678]], "supercell_ang": [[0.0, 0.0, 17.034], [17.034, 0.0, 0.0], [0.0, 17.034, 0.0]], "lowest_form": ["Ag 0.00 0.00 0.00", "Al 1.51 1.51 -1.51", "Al 1.50 -1.51 1.51", "Al -1.51 -1.51 -1.50", "Al -1.51 1.50 1.51", "As 2.87 0.00 0.00", "As 0.00 2.87 0.00", "As 0.00 0.00 -2.87", "As -0.01 -0.01 2.88", "As -0.01 -2.88 0.01", "As -2.88 -0.01 0.00"], "highest_saddle": ["Ag 0.00 0.00 0.00", "As -0.80 2.25 -0.81", "As 2.25 -0.80 -0.81", "As -0.80 -0.80 2.25", "Al -2.33 0.74 0.74", "Al 0.74 -2.33 0.74", "Al 0.75 0.75 -2.33", "As 2.07 2.07 2.07", "Al 0.68 0.68 3.56", "Al 3.56 0.68 0.67", "Al 0.68 3.56 0.67", "Al -2.15 -2.15 -2.15", "As -3.61 -0.74 -0.74", "As -0.74 -3.61 -0.74", "As -0.74 -0.74 -3.61"]}, "warnings_in_any_run_including_those_set_aside": {"cutoff_below_recommended": "The cutoff of 420 eV is below the recommended 500 eV.", "lost_moment": "An atom or the cell lost its initial magnetic moment.", "neb_end_point": "The first end point is at least 0.033 eV higher than another geometry on the same side of the energy maximum, so the barrier from this end point is underestimated.", "no_starting_moments": "The calculation may have missed a lower-energy magnetic state."}, "run_times": ["a first look at one charge, with several r²SCAN relaxations side by side, in our DFT code (65 atoms): 646 s on 16 vCPUs (AMD EPYC).", "a stretch of the search, which is many r²SCAN relaxations and elastic bands, in our DFT code, 2 runs (65 to 217 atoms): 1,973 to 2,820 s each on 16 vCPUs (AMD EPYC).", "r²SCAN single point, in our DFT code, 2 runs (65 atoms): 54 to 56 s each on 16 vCPUs (AMD EPYC).", "r²SCAN single point, at the higher cutoff and on the finer mesh, in our DFT code, 3 runs (217 atoms): 317 to 330 s each on 16 vCPUs (AMD EPYC).", "relaxations in r²SCAN and then in HSE06, in our DFT code, 2 runs (65 atoms): 223 to 225 s each on 16 vCPUs (AMD EPYC).", "elastic bands in r²SCAN and then in HSE06, with their ends' relaxations, in our DFT code (65 atoms): 748 s on 16 vCPUs (AMD EPYC).", "HSE06 single point, in our DFT code (65 atoms): 209 s on 16 vCPUs (Intel Xeon).", "r²SCAN single points that test a closed shell against spin-polarised states, in our DFT code (217 atoms): 878 s on 16 vCPUs (AMD EPYC).", "r²SCAN and HSE06 single points that test a closed shell against spin-polarised states, in our DFT code, 2 runs (65 atoms): 888 to 1,066 s each on 16 vCPUs (AMD EPYC)."]}